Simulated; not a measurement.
{"formula": "La3ScSn2", "space_group": "Immm", "property": "plasma frequency and Fermi velocity", "method": {"name": "r²SCAN", "program": "The DFT code and BoltzTraP2 26.3.1", "known_error": "In our tests on 28 metals, its plasma frequencies missed the measured ones by 13% in the median and were mostly too high, most of all in the magnets Fe and FeSn, at 1.7 and 2.6 times the measured."}, "notes": ["BoltzTraP2 interpolated the bands from 1331 irreducible k-points. The sums over the Fermi surface are at 300 K, without spin–orbit coupling. The plasma frequency is Drude's, unscreened. All electrons are taken to have one mean free path λ, which isn't calculated. Correlations that make electrons heavier are left out.", "These are the figures of the magnetic order that is given, and can change much with that order.", "The remaining notes are on the crystal's structure and ground state.", "r²SCAN can give a metal moments that are too large, or that the real one lacks, and can choose the wrong order."], "structure": {"cell": {"a": 4.565, "b": 4.9, "c": 17.31}, "sites": [["La", "2a", 0, 0, 0], ["La", "4j", 0.5, 0, 0.1773], ["Sc", "2c", 0.5, 0.5, 0], ["Sn", "4j", 0.5, 0, 0.3708]], "relaxed_in": "r²SCAN", "starting_structure": "a calculated one from the Alexandria database"}, "values": {"plasma_frequency_eV": 2.03, "rms_fermi_velocity_1e5_m_per_s": 2.65, "resistivity_times_mean_free_path_1e-16_ohm_m2": 34.5, "lowest_plasma_frequency_eV": 1.66, "highest_plasma_frequency_eV": 2.49, "resistivity_times_mean_free_path_along_best_axis_1e-16_ohm_m2": 25.1, "resistivity_times_mean_free_path_along_worst_axis_1e-16_ohm_m2": 48.1, "spin_polarisation_of_current_percent": 48}, "ground_state": {"method": "r²SCAN", "program": "dft", "energy_above_hull_meV_per_atom": 41, "magnetic_order": "ferromagnetic"}, "notes_on_the_results": {"notes": ["The plasma frequency is 2.49 eV along a, 1.84 along b and 1.66 along c, with a root mean square of 2.03.", "The resistivity times λ is 25.1 × 10⁻¹⁶ Ω m² along a, 38.2 along b and 48.1 along c, with a harmonic mean of 34.5.", "The mean plasma frequency is 1.75 eV for the majority spin and 1.04 eV for the minority spin, which add in squares. In these sums the two spins have 0.52 and 0.21 states per eV and atom, with root-mean-square velocities of 2.70 and 2.51 × 10⁵ m/s. With one relaxation time, the current's spin polarisation is 48%, in favour of the majority spin."]}, "run_times": {"this_property": ["r²SCAN single point with band energies, 7 runs (6 atoms, 576 k-points, spin-polarised): from 24 s (bands at 192 k-points) to 50 s (bands at 1,331 k-points) on 16 vCPUs (AMD EPYC), summing to 3.8 min.", "BoltzTraP2, band interpolation and Boltzmann transport, 4 runs (6 atoms, 11 bands): from 8 s (73 irreducible k-points) to 20 s (1,331 irreducible k-points) on 4 vCPUs (AMD EPYC), summing to 44 s.", "Together these used 63 vCPU-minutes."]}}